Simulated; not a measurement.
{"formula": "Sc3Ir2In4", "space_group": "P-6", "property": "magnetic ground state among collinear orders", "method": {"name": "r²SCAN", "program": "dft", "known_error": "On metals with no moment on V to Ni or in an f shell in our tests, it told rightly whether a magnet has a net moment or is an antiferromagnet in 4 of 7, gave moments to 7 of 18 that have no magnetic order, and made weak magnets' moments several times too large. Its competing phases and elements may have used any of our builds. Put on one zero, their energies agreed within 0.13 meV per atom in nine of ten, but about one magnetic run in fifty ended in another state."}, "notes": ["The moments are spins alone, and a site's is that within a sphere whose radius is about 0.4 of its atom's shortest bond.", "A label such as Ir1 counts that element's sites, in the structure's order.", "The values with spin–orbit coupling rest on a further run, with no atom moved and the spins started along c. All the others leave it out.", "The polarisation is averaged over about 0.1 eV."], "caution": "Some of these results are doubtful; see the notes after them.", "values": {"magnetic_order": "ferromagnetic", "kind_of_order_is_decided_in_this_method": false, "net_moment_μB_per_formula_unit": 0.26, "magnetisation_T": 0.017, "site_moments_μB": {"Ir1": 0.23}, "spin_polarisation_at_fermi_level_percent": 7, "with_spin_orbit": {"sizes_of_spin_moments_μB": {"Ir": {"from": 0.03, "to": 0.21}}, "net_spin_moment_μB_per_formula_unit": 0.22}, "without_it_on_the_same_k_points": {"sizes_of_spin_moments_μB": {"Ir": {"from": 0.02, "to": 0.24}}, "net_spin_moment_μB_per_formula_unit": 0.25}, "list_of_orders": [{"order": "spins opposed in 2/3 of the Ir1–Ir1 pairs at 7.81 Å", "energy_meV_per_magnetic_atom": -0.5}, {"order": "parallel spins", "energy_meV_per_magnetic_atom": 0}, {"order": "no moments", "energy_meV_per_magnetic_atom": 13.9}]}, "structure": {"cell": {"a": 7.814, "c": 3.415}, "sites": [["Sc", "3j", 0.0407, 0.4059, 0], ["Ir", "1a", 0, 0, 0], ["Ir", "1d", "1/3", "2/3", 0.5], ["In", "1f", "2/3", "1/3", 0.5], ["In", "3k", 0.2744, 0.27, 0.5]], "relaxed_in": "r²SCAN", "starting_structure": "a calculated one, made by putting other elements into a structure from the Materials Project or the Crystallography Open Database and relaxing it with the learned potential PET-OMat"}, "ground_state": {"method": "r²SCAN", "program": "dft", "energy_above_hull_meV_per_atom": 0}, "notes_on_the_results": {"notes": ["By their coarse meshes of k-points, the list's energies can be several meV off.", "The magnetic order is undecided, since the lowest states are too close to rank with confidence. The values are for one of them. DFT often gives a metal weak moments that the real one lacks, so this one's may not be real.", "No state is clearly lower than this one, of those found from five collinear starts. The list's distances and energies, per magnetic atom, are from rougher runs with fewer k-points, on the structure relaxed from parallel spins. With the full k-points, and relaxed only where that promised a gain, the best other state lies 0.1 meV per magnetic atom lower. That is so slight that parallel spins are shown by convention. The atoms that count as magnetic here are half of the Ir."]}}